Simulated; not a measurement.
{"formula": "Ni2VGa", "space_group": "Fm-3m", "property": "optical response and colour of a metal", "method": {"name": "r²SCAN", "program": "dft", "known_error": "In our tests on 21 metals, its reflectance near 633 nm missed the measured one by 4 percentage points in the median, but by 19 to 28 in copper, TiN and AuAl₂, and in an earlier test by 38 in VN."}, "notes": ["The spectrum is that of independent particles, without local fields or spin–orbit coupling. The free electrons' damping isn't calculated, but taken as 0.1 eV. The transitions between bands are smeared by 0.1 eV, and their lifetimes, which would smooth peaks and dips, are left out.", "A reflectance is a flat surface's at normal incidence, and the colour is that of its mirror reflection in daylight. They and ε are means over polarisations. The film is free-standing and has that mean ε, and the sunlight is AM1.5G. The sphere is far smaller than the wavelength, and a value for a range is a mean over photon energy. The dip is the lowest clear local minimum from 390 to 750 nm, and its place is only rough.", "The lowest plasmon is taken as the first energy at which ε₁ rises through zero with an ε₂ under 2, or under 5 if that zero is sharp. The strongest peak of energy loss can lie far higher. Over 8 eV ε₁ often grazes zero, so the plasmon can be many eV wide, and another zero could have counted. Its energy hasn't been tested against measurement."], "values": {"unscreened_plasma_energy_of_free_electrons_eV": 3.59, "lowest_plasmon_eV": 16.46, "interband_onset_eV": null, "reflectance_percent": {"450 nm": 62, "550 nm": 55, "633 nm": 50, "650 nm": 48}, "permittivity_at_633_nm": {"ε1": 22, "ε2": 20}, "dip_in_reflectance": {"wavelength_nm": 710, "reflectance_percent": 43}, "interband_ε2": {"0.5 eV": 49, "0.75 eV": 42, "1 eV": 21, "1.25 eV": 22, "1.5 eV": 17, "2 eV": 23, "3 eV": 22, "5 eV": 7.4}, "colour_CIELAB": {"L*": 79, "a*": 0, "b*": -6, "C*": 6}, "sunlight_absorbed_by_an_opaque_piece_percent": 45, "daylight_through_a_10_nm_film_percent": 14, "absorption_of_a_small_sphere_in_water_um2_per_um3": {"400 to 700 nm": 7.6, "700 to 1350 nm": 5.4}, "mean_interband_ε2_from_800_to_2500_nm": 29}, "structure": {"cell": {"a": 5.741}, "sites": [["Ni", "8c", 0.25, 0.25, 0.25], ["V", "4a", 0, 0, 0], ["Ga", "4b", 0.5, 0.5, 0.5]], "relaxed_in": "r²SCAN", "starting_structure": "a measured one from the Crystallography Open Database"}, "ground_state": {"method": "r²SCAN", "program": "dft", "energy_above_hull_meV_per_atom": 15, "magnetic_order": "none"}, "notes_on_the_results": {"notes": ["The mean ε₁ first rises through zero at 1.04 eV, but with an ε₂ of 20 that is too damped to count as a plasmon. The lowest zero that is sharp, or has little loss, is the plasmon at 16.46 eV.", "Up to 8 eV, the mean ε₂ of the transitions between bands has local peaks of 51 at 0.6 eV, 33 at 2.7 eV and 7.3 at 7.2 eV. It is already over 1 at 0.3 eV, the lowest energy that is looked at, so no onset is given. A clear window, in which it stays under 1 just above the plasmon, is looked for only where the plasmon lies under 5 eV.", "Between 0.5 and 5 eV, a small sphere of it in water absorbs with its most prominent peak at 4.37 eV, where its cross-section for each volume is 66 μm² per μm³ and ε is −2.8 + 7.0i. The sphere's plasmon needs ε₁ near −3.5 and a small ε₂."]}, "run_times": {"this_property": ["r²SCAN single point with independent-particle optics (4 atoms, 11×11×11 k-mesh, 32 empty bands): 92 s on 4 vCPUs (Intel Xeon)."]}}